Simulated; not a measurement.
{"formula": "NaIrH2Cl8", "space_group": "C2/m", "property": "Bader charges", "method": {"name": "r²SCAN+rVV10, with Bader's analysis of the density", "program": "our DFT code", "known_error": "In our tests on over 100 crystals, our DFT code's and VASP's mean charges of an element differed by 0.01 e in the median, and by about 0.3 e at most, in perchlorates, where our DFT code's match a calculation with all the electrons."}, "notes": ["Sites are numbered by element in the order of the structure's list, and are given only where an element's atoms differ by 0.05 e or more.", "A Bader charge is not an oxidation state: in a salt it's usually smaller, and in an alloy it also counts how the atoms share the space.", "Our own script averages the atoms' charges, and gives any maximum of the density on a bond between two like atoms of a non-metal or metalloid to those atoms.", "The values leave out spin–orbit coupling.", "The remaining notes are on the crystal's structure and ground state.", "Without a U, the gap in r²SCAN+rVV10 of a compound with moments on an open d shell can be several times too narrow.", "The magnetic orders were compared without spin–orbit coupling, which is strong on Ir, and can change which is lowest.", "r²SCAN+rVV10 can choose the wrong magnetic order, or give one to a crystal that really has none."], "caution": "The crystal's structure or ground state is in some doubt; see the notes after the results.", "values": {"mean_charges_e": {"Na": 0.88, "Ir": 1.39, "H": 0.36, "Cl": -0.37}, "charges_of_unlike_sites_e": {"Cl1": -0.3, "Cl2": -0.36, "Cl3": -0.42}, "mean_basin_volumes_Å3": {"Na": 9.3, "Ir": 13.4, "H": 3.8, "Cl": 29.3}}, "structure": {"cell": {"a": 9.58, "b": 7.202, "c": 7.679, "beta": 92.66}, "sites": [["Na", "2a", 0, 0, 0], ["Ir", "2c", 0, 0, 0.5], ["H", "4i", 0.2876, 0, 0.8125], ["Cl", "4i", 0.2375, 0, 0.5048], ["Cl", "4i", 0.2947, 0, 0.9818], ["Cl", "8j", 0.0051, 0.2293, 0.7122]], "relaxed_in": "r²SCAN+rVV10", "starting_structure": "a calculated one from the Alexandria database"}, "ground_state": {"method": "r²SCAN+rVV10", "program": "our DFT code", "energy_above_hull_meV_per_atom": 18, "magnetic_order": "antiferromagnetic"}, "notes_on_the_results": {"notes": ["The remaining notes are on the crystal's structure and ground state.", "The crystal's relaxation began in space group P-1 with 12 atoms in the primitive cell, and ended within 0.03 Å of the higher symmetry of space group C2/m.", "By the formula's charges, its Ir has four 5d electrons, and in an octahedron spin–orbit coupling usually leaves such an ion with no moment (J = 0). So the real crystal may well have no moments on Ir, and no order of them. In our tests K₂OsBr₆ and Ba₂YIrO₆ kept their moments even with the coupling, though both are really non-magnetic (Warzanowski et al., doi:10.1103/PhysRevB.108.125120, 2023; and Hammerath et al., arXiv:1707.06027, 2017)."]}, "run_times": {"this_property": ["Our DFT code, r²SCAN+rVV10 single point with Bader charges (24 atoms, 72 k-points, spin-polarised): 46 s on 16 vCPUs (Intel Xeon)."]}}